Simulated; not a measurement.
{"formula": "AgZn2AlTe4", "space_group": "I-42m", "property": "second-order optical susceptibility", "method": {"name": "r²SCAN perturbation theory to third order, for the electrons at low frequency with the ions held, on the structure from r²SCAN+rVV10", "program": "The DFT code, with our own scripts for the figures over directions", "known_error": "In our tests on 17 crystals with gaps over 1.5 eV in r²SCAN, a main entry was typically 15% from the one measured with infrared light and at worst 3 times it, in NaNO₂, and small entries were far rougher."}, "notes": ["The response has local fields but no excitons, and keeps r²SCAN's own gap, which is about 1.6 eV on its k-mesh, though a mesh can miss the band edges.", "d is half of χ⁽²⁾, in Voigt's notation with x, y and z along a, b and c. Symmetry, and Kleinman's at low frequency, gives the entries that aren't listed, and all change sign in the inverted crystal.", "A powder's d is Kurtz and Perry's root mean square over orientations, which ignores phase matching. The largest d is a size, without its sign.", "Miller's ratio is the powder's d over the cube of the mean linear susceptibility.", "A direction in square brackets is a lattice vector's.", "The values leave out spin–orbit coupling.", "The remaining notes are on the crystal's structure and ground state.", "r²SCAN+rVV10 puts Cu's and Ag's filled d levels too high, so such a compound's gap is typically 0.6 to 1.1 eV too narrow, and can close.", "With spin–orbit coupling a gap in r²SCAN+rVV10 is usually too narrow, so it needn't be nearer the real one than the gap without."], "caution": "Some of these results are doubtful; see the notes after them.", "values": {"powder_d_pm_per_V": 45.3, "largest_d_with_pump_and_harmonic_polarised_alike_pm_per_V": 61.9, "light_polarised_for_that_d": "along [221]", "d_pm_per_V": {"d14": -53.6}, "refractive_indices_for_light_polarised": {"across c": 2.798, "along c": 2.792}, "miller_ratio_pm_per_V": 0.143}, "structure": {"cell": {"a": 6.202, "c": 12.132}, "sites": [["Ag", "2a", 0, 0, 0], ["Zn", "4d", 0, 0.5, 0.25], ["Al", "2b", 0, 0, 0.5], ["Te", "8i", 0.2405, 0.2405, 0.3718]], "relaxed_in": "r²SCAN+rVV10", "starting_structure": "a calculated one, made by putting other elements into a structure from the Materials Project or the Crystallography Open Database and relaxing it with the learned potential PET-OMat"}, "ground_state": {"method": "r²SCAN+rVV10", "program": "dft", "energy_above_hull_meV_per_atom": 5, "magnetic_order": "none"}, "notes_on_the_results": {"notes": ["The k-points, the basis and the real-space grids leave an error of up to about 8% of the largest entry of χ⁽²⁾. That is the program's own bound, whose part from the k-points was 2 to 25 times the true error in our tests."]}, "run_times": {"this_property": ["r²SCAN DFPT Raman tensors and χ⁽²⁾ with their ground state, 2 runs (8 atoms): 35 min (5×5×5 k-mesh, 640-point k-mesh for the field's response in a reduced basis) and 40 min (4×4×4 k-mesh, 288-point k-mesh for the field's response in a reduced basis) on 16 vCPUs."]}}